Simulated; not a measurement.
{"material": "amorphous Sb₅₀As₁₇Se₂₄S₉", "nominal_atomic_percent": {"As": 17.0, "S": 9.0, "Sb": 50.0, "Se": 24.0}, "how_its_cells_were_made": "A learned potential (a NEP) cooled 6 melts of about 100 atoms (starting temperature 1200 K) at 0.7 K/ps, under 0.3 GPa, and another, PET-MAD, annealed them. VASP, in r²SCAN+rVV10 without spin, then relaxed each glass's atoms and volume at 0 K. The melts were cooled under a load, which was chosen to bring six trial glasses near their measured densities. So fast a quench leaves more disorder than a real glass has, and the composition may really crystallise or unmix.", "cell": "Number 5 of 6. One cell's values scatter about the glass's.", "atoms_in_the_cell": {"As": 17, "S": 9, "Sb": 49, "Se": 24}, "structure": {"method": "A learned potential's quench, last relaxed in r²SCAN+rVV10 by our DFT code.", "cubic_cell_side_angstrom": 14.339, "positions_angstrom": {"As": [[10.55, 9.8, 9.82], [4.73, 5.36, 9.16], [12.34, 13.21, 0.91], [13.15, 3.7, 3.36], [2.31, 7.24, 6.79], [12.8, 6.06, 11.07], [13.5, 11.29, 1.91], [7.37, 2.06, 9.61], [13.49, 5.35, 6.84], [3.58, 10.13, 5.52], [3.5, 13.52, 4.44], [13.54, 1.81, 4.86], [2.75, 11.33, 3.52], [11.43, 0.6, 5.01], [13.12, 12.74, 3.85], [0.45, 0.19, 3.41], [4.87, 9.01, 8.48]], "S": [[5.74, 13.0, 9.6], [11.62, 1.15, 12.49], [10.24, 11.12, 3.74], [2.36, 6.48, 2.19], [5.23, 4.26, 2.72], [2.3, 2.73, 0.91], [8.27, 13.95, 6.74], [1.97, 3.83, 11.58], [13.74, 7.77, 0.4]], "Sb": [[1.7, 13.9, 6.42], [14.25, 13.99, 10.65], [4.48, 7.28, 1.2], [7.77, 5.39, 11.62], [4.06, 7.51, 10.55], [1.87, 4.75, 13.95], [0.74, 7.53, 10.79], [0.0, 11.63, 5.91], [8.35, 6.3, 8.98], [13.66, 9.19, 12.74], [11.81, 2.48, 1.44], [11.47, 9.52, 2.29], [5.7, 1.21, 7.74], [11.6, 4.55, 13.64], [5.23, 12.18, 6.03], [1.09, 5.72, 4.93], [7.24, 8.89, 9.8], [13.28, 3.71, 9.75], [7.29, 5.14, 1.27], [10.05, 2.67, 6.01], [9.49, 7.51, 12.5], [11.18, 7.25, 9.24], [1.1, 8.67, 2.0], [2.24, 4.91, 8.15], [0.79, 11.78, 12.9], [0.39, 9.2, 8.42], [8.5, 2.45, 3.62], [5.66, 2.49, 4.34], [14.19, 0.81, 0.81], [4.99, 6.96, 6.67], [12.98, 11.01, 9.84], [10.32, 0.18, 2.54], [6.72, 8.44, 12.72], [4.34, 3.33, 11.06], [2.86, 13.57, 10.34], [7.05, 14.24, 11.26], [4.91, 10.67, 2.02], [9.53, 3.15, 12.14], [12.67, 7.89, 6.81], [12.19, 12.7, 7.58], [8.13, 9.8, 4.28], [9.56, 0.88, 8.5], [7.71, 11.97, 8.2], [4.82, 2.37, 0.32], [11.53, 4.99, 5.03], [4.5, 12.75, 14.28], [8.42, 11.36, 0.73], [13.93, 2.1, 12.15], [11.26, 12.99, 12.8]], "Se": [[7.85, 2.86, 0.28], [9.29, 12.92, 10.13], [6.3, 3.55, 6.63], [7.98, 8.71, 1.99], [1.93, 12.77, 0.69], [4.31, 5.57, 13.48], [2.7, 12.2, 8.11], [10.73, 3.59, 9.71], [3.44, 9.26, 14.32], [13.45, 0.59, 8.34], [2.85, 11.13, 11.56], [2.56, 3.67, 5.9], [9.08, 13.79, 13.93], [8.74, 4.99, 3.41], [3.43, 1.93, 8.98], [13.83, 8.27, 4.04], [4.42, 0.81, 12.49], [5.06, 8.58, 4.44], [10.07, 10.13, 7.52], [10.57, 10.28, 14.11], [7.05, 11.03, 12.85], [5.27, 0.19, 1.7], [6.75, 12.04, 3.86], [10.05, 6.34, 0.44]]}}, "density": {"method": "The volume that VASP's r²SCAN+rVV10 gave after the learned potential's quench.", "known_error": "It was about 4% under the measured density in 32 chalcogenide glasses and films.", "g_per_cm3": 5.31}, "thermal_conductivity": {"method": "Calculated by the harmonic theory of Allen and Feldman, in r²SCAN+rVV10 without spin, by our plane-wave PAW DFT code. That relaxed the cell's atoms again at its volume, to 0.003 eV/Å, and found its force constants by perturbation theory, at 300 eV and Γ. They were interpolated to 4×4×4 wavevectors. The long-ranged forces of the Born charges are left out in this cell, where the filled and empty levels at that k-point, which may be a defect's, lie within 0.5 eV, and the levels there are smeared by 0.05 eV. A mode's diffusivity sums its couplings to the others by the heat flux, and we gave that sum's delta function a Gaussian's standard deviation of 0.37 meV, which is four spacings of the lower half of the modes. The modes have Bose–Einstein statistics, and the structure is frozen at every temperature. Anharmonicity, the long free paths of sound waves, any electrons' heat and a film's interfaces are left out.", "known_error": "It usually reads low, and it failed its check on changes. For about 35 chalcogenide glasses and films at room temperature, it gave a median of about 0.75 of the measured value, and 0.6 to 1.15 for eight in ten. Most bulk selenides read about 0.7, as did Ge₂Sb₂Te₅, the best-measured film, while one laboratory's films and two Te-rich glasses mostly read high. It followed the changes among bulk Ge–Ga–Se glasses, but among like tellurides it did worse than assuming none. Other temperatures are unchecked, and many such glasses soften or crystallise below 600 K.", "at_300_k_w_per_m_k": 0.165, "along_x_y_and_z_at_300_k_w_per_m_k": [0.158, 0.156, 0.181], "by_temperature_w_per_m_k": {"100 K": 0.152, "150 K": 0.16, "200 K": 0.163, "250 K": 0.164, "300 K": 0.165, "400 K": 0.166, "500 K": 0.166, "600 K": 0.166}}, "run_times": ["r²SCAN+rVV10 relaxation, perturbation theory and Allen–Feldman sums in our DFT code (99 atoms): 840 s on 16 vCPUs (AMD EPYC)."]}